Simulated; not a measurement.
{"formula": "IrPdPt2", "space_group": "P4/mmm", "property": "Mössbauer parameters", "of": {"nucleus": "193Ir"}, "method": {"name": "r²SCAN", "program": "dft", "known_error": "These runs use the DFT code's usual PAW data, as the ground state did."}, "notes": ["The hyperfine field rests on the calculated magnetic order, leaves out its orbital and dipolar parts, which can be as large, and isn't given as a value. It has hardly been tested at this nucleus, and may be several times off.", "Spin–orbit coupling is left out, which can move the gradients at and beside Ir and Pt. In our tests it moved some heavy elements' by next to nothing, and Bi's in Bi₂Se₃ by over half.", "The gradients are those of the magnetic state, whose order, uneven filling of the orbitals or slight distortion can give a site a gradient or an asymmetry that the structure's symmetry forbids.", "The remaining notes are on the crystal's structure and ground state.", "The magnetic orders were compared without spin–orbit coupling, which is strong on Ir, and can change which is lowest."], "caution": "The crystal's structure or ground state is in some doubt; see the notes after the results.", "structure": {"cell": {"a": 2.767, "c": 7.799}, "sites": [["Ir", "1a", 0, 0, 0], ["Pd", "1b", 0, 0, 0.5], ["Pt", "2h", 0.5, 0.5, 0.2427]], "relaxed_in": "r²SCAN", "starting_structure": "a calculated one from the Alexandria database"}, "values": {"sites": {"Ir": {"isomer_shift_mm_per_s": -0.41, "quadrupole_splitting_mm_per_s": 0.15, "Vzz_1e21_V_per_m2": 0.95, "asymmetry": 0, "Vzz_axis": "along c", "contact_hyperfine_field_T": null}}}, "ground_state": {"method": "r²SCAN", "program": "dft", "energy_above_hull_meV_per_atom": 57, "magnetic_order": "ferromagnetic"}, "notes_on_the_results": {"notes": ["The parameters are for atoms at rest. Velocities are for the γ ray of 73 keV. The splitting has the sign of eQVzz, for the ground level's tabulated quadrupole moment Q of +751 mb (Stone, IAEA, INDC(NDS)-0833, 2021).", "At Ir, a coarser mesh of k-points changes the quadrupole splitting by 0.01 mm/s.", "At Ir the calculation gives a contact hyperfine field of −17.5 T, counted as positive along the crystal's net spin moment.", "By Löwdin's projections in the DFT code, Ir's d orbitals hold 7.87 electrons, and dxy + dx²−y² − (dxz + dyz)/2 − dz² is +0.02, with z along the axis of Vzz. These counts move charge from anions to cations, so they compare only between sites with like neighbours, and to about 0.03 electron. A positive imbalance makes Vzz more positive, but uneven p orbitals, which aren't counted, often outweigh it.", "The isomer shift is against Ir metal, from the density at the nucleus by a straight line that is fitted to the measured shifts of 7 sites. So few sites make the known error itself unsure, and five of them are complex ions, which we calculated in salts of our own choice.", "The remaining notes are on the crystal's structure and ground state.", "DFT often gives a metal weak moments that the real one lacks, so this one's may not be real.", "Spin–orbit coupling takes the ground state's largest spin moment from 0.41 to 0.13 μB."]}, "run_times": {"this_property": ["r²SCAN single point with electric field gradients (4 atoms, 16,000 k-points, spin-polarised): 40 s on 16 vCPUs (AMD EPYC).", "r²SCAN single point with electric field gradients on a coarser k-mesh as a check (4 atoms, 6,300 k-points, spin-polarised): 2.9 min on 4 vCPUs (Intel Xeon).", "r²SCAN single point (4 atoms, 3,468 k-points, spin-polarised): 42 s on 4 vCPUs (AMD EPYC).", "Together these used 25 vCPU-minutes."]}}